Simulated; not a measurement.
{"formula": "Sc5Pd9Si7", "space_group": "P-6", "property": "optical response and colour of a metal", "method": {"name": "r²SCAN", "program": "dft", "known_error": "In our tests on 21 metals, its reflectance near 633 nm missed the measured one by 4 percentage points in the median, but by 19 to 28 in copper, TiN and AuAl₂, and in an earlier test by 38 in VN."}, "notes": ["The spectrum is that of independent particles, without local fields or spin–orbit coupling. The free electrons' damping isn't calculated, but taken as 0.1 eV. The transitions between bands are smeared by 0.1 eV, and their lifetimes, which would smooth peaks and dips, are left out.", "A reflectance is a flat surface's at normal incidence, and the colour is that of its mirror reflection in daylight. They and ε are means over polarisations. The film is free-standing and has that mean ε, and the sunlight is AM1.5G. The sphere is far smaller than the wavelength, and a value for a range is a mean over photon energy.", "The lowest plasmon is taken as the first energy at which ε₁ rises through zero with an ε₂ under 2, or under 5 if that zero is sharp. The strongest peak of energy loss can lie far higher. Over 8 eV ε₁ often grazes zero, so the plasmon can be many eV wide, and another zero could have counted. Its energy hasn't been tested against measurement."], "values": {"unscreened_plasma_energy_of_free_electrons_eV": 1.36, "least_unscreened_plasma_energy_over_polarisations_eV": 1.24, "polarisation_of_plasmon_and_onset": "along c", "lowest_plasmon_eV": 17.23, "interband_onset_eV": null, "reflectance_percent": {"450 nm": 46, "550 nm": 52, "633 nm": 55, "650 nm": 55}, "permittivity_at_633_nm": {"ε1": 0.46, "ε2": 22}, "interband_ε2": {"0.5 eV": 31, "0.75 eV": 30, "1 eV": 37, "1.25 eV": 36, "1.5 eV": 30, "2 eV": 22, "3 eV": 13, "5 eV": 7.8}, "colour_CIELAB": {"L*": 78, "a*": 0, "b*": 6, "C*": 6}, "sunlight_absorbed_by_an_opaque_piece_percent": 45, "daylight_through_a_10_nm_film_percent": 24, "width_of_hyperbolic_range_eV": 0.0, "absorption_of_a_small_sphere_in_water_um2_per_um3": {"400 to 700 nm": 16, "700 to 1350 nm": 3.9}, "mean_interband_ε2_from_800_to_2500_nm": 33}, "structure": {"cell": {"a": 9.937, "c": 3.905}, "sites": [["Sc", "1a", 0, 0, 0], ["Sc", "1d", "1/3", "2/3", 0.5], ["Sc", "3j", 0.4393, 0.2089, 0], ["Pd", "3j", 0.1125, 0.7309, 0], ["Pd", "3k", 0.0267, 0.2637, 0.5], ["Pd", "3k", 0.499, 0.454, 0.5], ["Si", "1f", "2/3", "1/3", 0.5], ["Si", "3j", 0.0944, 0.4775, 0], ["Si", "3k", 0.2367, 0.2148, 0.5]], "relaxed_in": "r²SCAN", "starting_structure": "a guess, made by putting other elements into another crystal's structure, and relaxing or resizing it with learned potentials"}, "ground_state": {"method": "r²SCAN", "program": "dft", "energy_above_hull_meV_per_atom": 0, "magnetic_order": "none"}, "notes_on_the_results": {"notes": ["The free electrons' plasma energy is 1.36 eV (1.2 across c and 1.6 along c). The plasmon is given for light polarised along c, where the crystal conducts best. That polarisation's ε₁ first rises through zero at 0.20 eV, but with an ε₂ of 65 that is too damped to count as a plasmon. The lowest zero that is sharp, or has little loss, is the plasmon at 17.23 eV.", "Up to 8 eV, the mean ε₂ of the transitions between bands has a local peak of 38 at 1.1 eV. For light polarised along c, the ε₂ of the transitions between bands is already over 1 at 0.3 eV, the lowest energy that is looked at, so no onset is given. A clear window, in which it stays under 1 just above the plasmon, is looked for only where the plasmon lies under 5 eV.", "At 633 nm, by axis, ε is −0.47 + 23i across c and 2.3 + 21i along c. Depending on the polarisation, it reflects 57% across c and 52% along c, a contrast of 4 points by the unrounded values.", "The absorption of a small sphere of it in water has no strong, clear peak between 0.5 and 5 eV, but rises to 62 μm² per μm³ by 5 eV. The sphere's plasmon needs ε₁ near −3.5 and a small ε₂.", "From 1.75 eV to 2.84 eV, ε₁ is negative for one polarisation and positive for another, and that is the widest of several such stretches. But to count as hyperbolic it has to be larger in size than ε₂ in both, and no such range is 0.05 eV wide. Within that stretch it comes nearest at 2.68 eV, where ε is −2.2 + 13i across c and 2.8 + 13i along c."]}, "run_times": {"this_property": ["r²SCAN single point with independent-particle optics (21 atoms, 275 k-points, 293 bands, k·p interpolation between the k-points): 91 s on 16 vCPUs (AMD EPYC)."]}}